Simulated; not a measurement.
{"formula": "BaGeTeO6", "space_group": "P-6c2", "property": "quasiparticle band gap", "method": {"name": "G₀W₀ from r²SCAN, without phonons or spin–orbit coupling, but for the values that name the coupling", "program": "dft", "known_error": "In our tests on 25 oxides such as SnO₂, CaO and LaAlO₃, G₀W₀ from r²SCAN missed 12 measured band gaps by 0.4 eV on average, either way, and lay 0.3 above 13 edges of absorption."}, "notes": ["For the gap with spin–orbit coupling, each band edge is moved as the coupling moves it in r²SCAN.", "Excitons absorb light below this gap: by some tens of meV in a covalent semiconductor, by up to several tenths of an eV in an oxide, and by 1 to 4 eV where molecular ions or separate groups, such as NO₂⁻ or VO₄³⁻, hold them.", "The DFT code gives the quasiparticle levels, and our own scripts extrapolate them in plane waves and k-points and interpolate them onto a denser mesh of k-points."], "values": {"band_gap_eV": 5.86, "gap_type": "indirect", "valence_top_at": "K", "conduction_bottom_at": "Γ", "least_direct_gap_eV": 6.17, "least_direct_gap_at": "Γ", "numerical_error_eV": 0.08, "quasiparticle_weight_at_valence_top": 0.78, "quasiparticle_weight_at_conduction_bottom": 0.84, "gap_between_the_same_states_in_r²SCAN_eV": 3.86, "gap_between_the_same_states_with_bare_exchange_eV": 13.2, "band_gap_with_spin_orbit_eV": 5.86, "least_direct_gap_with_spin_orbit_eV": 6.16}, "structure": {"cell": {"a": 5.109, "c": 11.669}, "sites": [["Ba", "2b", 0, 0, 0.25], ["Ge", "2c", "1/3", "2/3", 0], ["Te", "2e", "2/3", "1/3", 0], ["O", "12l", 0.0039, 0.3885, 0.093]], "relaxed_in": "r²SCAN", "starting_structure": "a calculated one from the Open Quantum Materials Database"}, "ground_state": {"method": "r²SCAN", "program": "dft", "energy_above_hull_meV_per_atom": 0, "band_gap_eV": 3.86, "band_gap_with_spin_orbit_eV": 3.87, "magnetic_order": "none"}, "notes_on_the_results": {"notes": ["On 32 k-points, with the screening and the empty bands cut off at 100 eV, G₀W₀'s gap is an unconverged 5.67 eV. Extrapolating the mesh, from 18 and 32 points, changes that by −0.04 eV. Extrapolating the basis, by runs with harder PAW files and cutoffs of up to 260 eV on a coarser mesh, and by a remainder that is fitted to higher cutoffs in small cells, changes it by +0.23 eV. An edge lies between the mesh's points, where the correction is interpolated. The numerical error is about ±0.08 eV, mostly from the basis.", "Spin–orbit coupling changes r²SCAN's gap by under 0.02 eV."]}, "run_times": {"this_property": ["G₀W₀@r²SCAN quasiparticle energies with their ground state, 4 runs (18 atoms): from 21 s (3 k-points, 675 bands, 100 eV screening cutoff) to 1.9 min (3 k-points, 1,346 bands, 165 eV screening cutoff) on 4 vCPUs (AMD EPYC), summing to 4.7 min.", "G₀W₀@r²SCAN quasiparticle energies with their ground state, 2 runs (18 atoms): 43 s (32 k-points, 675 bands, 100 eV screening cutoff) and 1.8 min (3 k-points, 2,587 bands, 260 eV screening cutoff) on 16 vCPUs (AMD EPYC).", "r²SCAN single point with band energies (18 atoms, 50 k-points, bands at 4 k-points): 11 s on 4 vCPUs (AMD EPYC).", "r²SCAN+SOC single point with band energies (18 atoms, 50 k-points, with a search for the band edges over many further k-points): 18 s on 16 vCPUs (AMD EPYC).", "Together these used 65 vCPU-minutes."]}}